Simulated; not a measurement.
{"formula": "RbMoO3(IO3)", "space_group": "Pna2_1", "property": "relaxed structure and formation energy", "method": {"name": "r²SCAN", "program": "dft", "known_error": "On oxides and halides in our tests, it missed measured formation enthalpies by 0.07 eV per atom and volumes by 1% on average. Its competing phases and elements may have used any of our builds. Put on one zero, their energies agreed within 0.13 meV per atom in nine of ten, but about one magnetic run in fifty ended in another state."}, "notes": ["A learned potential took the relaxation's first steps, and DFT finished it. No distortion of lower symmetry was looked for, except any that an order of spins or orbitals brings, so the crystal may be unstable against one.", "The values with spin–orbit coupling rest on a further run, with no atom moved. All the others leave it out.", "The hull is built from a list of measured and predicted phases of these elements, in the same method. Most of those were relaxed by a learned potential and then loosely by DFT, which in a few left the potential's cell as it was.", "In our tests the cohesive energies of 22 transition metals missed by 0.4 eV per atom on average, and a compound carries its elements' errors in proportion.", "A label such as O1 counts that element's sites, in the structure's order.", "The formation energy is relative to bcc Rb, bcc Mo, solid I₂ and O₂ molecules.", "Our list of phases has no other structure of this formula, so none was compared.", "The gap in r²SCAN is typically 20 to 30% too narrow, by our tests."], "values": {"formation_energy_eV_per_atom": -1.497, "energy_above_hull_meV_per_atom": 0, "cohesive_energy_eV_per_atom": 4.24, "band_gap_eV": 2.83, "gap_is_direct": true, "least_direct_gap_eV": 2.83, "density_g_per_cm3": 4.55, "volume_Å3_per_atom": 16.38, "magnetic_order": "none", "formation_energy_with_spin_orbit_eV_per_atom": -1.489, "band_gap_with_spin_orbit_eV": 2.83, "least_direct_gap_with_spin_orbit_eV": 2.83, "dimensions_of_bonding": 3, "is_polar": true, "nearest_neighbours_Å": {"Mo–O": 1.72, "I–O": 1.82, "Rb–O": 2.92}, "neighbours": {"Rb": "11 O at 2.92 to 3.70 Å [1 more O at 3.83 Å]", "Mo": "6 O at 1.72 to 2.30 Å [MoO₆ octahedron, uneven bonds, angles 79 to 104°]", "I": "3 O (2 at 1.82 and 1 at 1.84 Å) [IO₃ trigonal pyramid]", "O1": "2 Mo at 1.87 and 2.01 Å (150° apart)", "O2": "1 I at 1.82 Å and 2 Rb at 2.96 and 3.28 Å", "O3": "1 Mo at 1.72 Å and 2 Rb at 2.92 and 2.99 Å", "O4 and O6": "1 I at 1.82 to 1.84 Å, 1 Mo at 2.22 to 2.30 Å (I–O–Mo 118 to 143°) and 2 Rb at 3.09 to 3.39 Å", "O5": "1 Mo at 1.72 Å and 3 Rb (1 at 3.15, 1 at 3.63 and 1 at 3.70 Å)"}, "shortest_distances_of_other_pairs_Å": {"Mo–Mo": 3.74, "Rb–I": 3.97}, "lowest_mixture_of_other_formulas": [{"formula": "Rb2MoI4O14", "space_group": "C2/c", "share_of_atoms": 0.583, "formation_energy_eV_per_atom": -0.969, "structure_is_by_analogy": true}, {"formula": "Rb2Mo3O10", "space_group": "C2/c", "share_of_atoms": 0.417, "formation_energy_eV_per_atom": -2.211, "structure_is_from": "the Materials Project"}], "energy_above_that_mixture_meV_per_atom": -10}, "measured": ["Measured at 193 K: a = 7.728 Å, b = 10.214 Å and c = 7.344 Å (Journal of the American Chemical Society, 2002; COD 4114649). The relaxed volume is 1.7% larger. In the measured cell, the relaxed fractional coordinates put every atom within 0.05 Å of its measured place.", "Measured: band gap 3.1 eV (approximate)."], "structure": {"cell": {"a": 7.744, "b": 10.315, "c": 7.38}, "sites": [["Rb", "4a", 0.0198, 0.1193, 0], ["Mo", "4a", 0.0073, 0.4697, 0.2326], ["I", "4a", 0.2219, 0.7407, 0.0678], ["O", "4a", 0.0611, 0.5183, 0.9744], ["O", "4a", 0.0717, 0.1556, 0.5623], ["O", "4a", 0.1319, 0.6516, 0.6687], ["O", "4a", 0.1359, 0.6596, 0.2705], ["O", "4a", 0.2016, 0.3916, 0.2653], ["O", "4a", 0.2193, 0.39, 0.684]], "relaxed_in": "r²SCAN", "before_relaxation": {"source": "a measured one from the Crystallography Open Database", "space_group": "Pna2_1", "cell": {"a": 7.728, "b": 10.214, "c": 7.344}, "sites": [["Rb", "4a", 0.0187, 0.1174, 0], ["Mo", "4a", 0.0064, 0.469, 0.2334], ["I", "4a", 0.2224, 0.7394, 0.0717], ["O", "4a", 0.0642, 0.5211, 0.9799], ["O", "4a", 0.0722, 0.1543, 0.5641], ["O", "4a", 0.1318, 0.6539, 0.6703], ["O", "4a", 0.136, 0.6601, 0.2762], ["O", "4a", 0.2015, 0.3902, 0.267], ["O", "4a", 0.2196, 0.391, 0.6855]]}}, "notes_on_the_results": {"notes": ["Through its 6 O, Mo shares corners with 2 Mo (Mo–O–Mo 150°) and 2 I. Through its 3 O, I shares corners with 2 Mo. That count leaves out Rb.", "The relaxed crystal is itself among the listed phases, one from the Materials Project, and the Materials Project or the COD lists a sample in its space group.", "No moments survive from a start with parallel spins.", "The band gap is direct, at Γ. The valence bands are as high at a point near k = (0, 0.22, 0), to within 0.01 eV. Here k is in the reciprocal axes of the conventional cell."]}, "run_times": {"relaxation_and_ground_state": ["The learned potential PET-MAD, first guess at the structure, which DFT may not use (36 atoms): 12 s on 4 vCPUs (AMD EPYC).", "r²SCAN single point, 2 runs (36 atoms): 19 s (3×3×3 k-mesh, spin-polarised) and 23 s (72 k-points) on 16 vCPUs (AMD EPYC).", "r²SCAN single point (36 atoms, 18 k-points): 27 s on 4 vCPUs (AMD EPYC).", "r²SCAN relaxation (36 atoms, 3×3×3 k-mesh, 8 steps): 34 s on 16 vCPUs (AMD EPYC).", "r²SCAN single point with band energies, 2 runs (36 atoms, 3×3×3 k-mesh): 18 s (bands at 11 k-points) and 39 s (bands at 43 k-points) on 16 vCPUs (AMD EPYC).", "r²SCAN+SOC single point with band energies (36 atoms, 18 k-points, bands at 14 k-points): 50 s on 16 vCPUs (AMD EPYC).", "Together these used 51 vCPU-minutes."]}}